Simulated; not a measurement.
{"formula": "BaMg2Si", "space_group": "P4/nmm", "property": "plasma frequency and Fermi velocity", "method": {"name": "r²SCAN", "program": "The DFT code and BoltzTraP2 26.3.1", "known_error": "In our tests on 28 metals, its plasma frequencies missed the measured ones by 13% in the median and were mostly too high, most of all in the magnets Fe and FeSn, at 1.7 and 2.6 times the measured."}, "notes": ["BoltzTraP2 interpolated the bands from 228 irreducible k-points. The sums over the Fermi surface are at 300 K, without spin–orbit coupling. The plasma frequency is Drude's, unscreened. All electrons are taken to have one mean free path λ, which isn't calculated. Correlations that make electrons heavier are left out."], "structure": {"origin_choice": 2, "cell": {"a": 4.597, "c": 10.674}, "sites": [["Ba", "2c", 0.25, 0.25, 0.253], ["Mg", "2a", 0.75, 0.25, 0], ["Mg", "2c", 0.25, 0.25, 0.5793], ["Si", "2c", 0.25, 0.25, 0.8514]], "relaxed_in": "r²SCAN", "starting_structure": "a calculated one from the Alexandria database"}, "values": {"plasma_frequency_eV": 2.57, "rms_fermi_velocity_1e5_m_per_s": 5.63, "resistivity_times_mean_free_path_1e-16_ohm_m2": 44.3, "lowest_plasma_frequency_eV": 1.11, "highest_plasma_frequency_eV": 3.05, "resistivity_times_mean_free_path_along_best_axis_1e-16_ohm_m2": 31.5, "resistivity_times_mean_free_path_along_worst_axis_1e-16_ohm_m2": 239}, "ground_state": {"method": "r²SCAN", "program": "dft", "energy_above_hull_meV_per_atom": 84, "magnetic_order": "none"}, "notes_on_the_results": {"notes": ["The plasma frequency is 3.05 eV in the ab plane and 1.11 along c, with a root mean square of 2.57. On their own k-mesh, these sums have 0.22 states per eV and atom at the Fermi level.", "The resistivity times λ is 31.5 × 10⁻¹⁶ Ω m² in the ab plane and 239 along c, with a harmonic mean of 44.3."]}, "run_times": {"this_property": ["r²SCAN single point with band energies, 2 runs (8 atoms, 196 k-points): 19 s (bands at 105 k-points) and 22 s (bands at 40 k-points) on 4 vCPUs (Intel Xeon).", "r²SCAN single point with band energies, 3 runs (8 atoms, 196 k-points): from 7 s (bands at 228 k-points) to 11 s (bands at 320 k-points) on 16 vCPUs (AMD EPYC), summing to 29 s.", "BoltzTraP2, band interpolation and Boltzmann transport, 3 runs (8 atoms, 5 bands): from 2 s (40 irreducible k-points) to 4 s (228 irreducible k-points) on 4 vCPUs (AMD EPYC), summing to 9 s.", "Together these used 11 vCPU-minutes."]}}